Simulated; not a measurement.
{"property": "capture of carriers at a defect's level", "host": "Hf₀.₅Zr₀.₅O₂ in hafnia's polar orthorhombic form, with Hf and Zr in alternate (001) planes", "formula": "HfZrO4", "space_group": "Pc", "defect": "a vacancy of Zr", "symbol": "v_Zr", "level": "(-2/-3)", "method": "Every value is calculated by DFT, and not measured, in our plane-wave PAW DFT code. Each is under its method's name: the screened hybrid HSE06; DD-r²SCAN, which is r²SCAN with a share of 1/ε∞ = 0.205 of unscreened exact exchange; the middle-range hybrid HISS; or plain r²SCAN, whose gap is too narrow. The cell has 144 sites, on r²SCAN's lattice, with one mean-value k-point and smooth cutoffs centred on 510 eV (HSE06 and HISS) and 540 eV (DD-r²SCAN and r²SCAN). Each charge's start came from a search of many sites, shapes and spins in r²SCAN and HSE06, on an earlier build. HSE06 relaxed those starts. To find two states that a downhill path joins, one charge's structure is then given the other charge and relaxed. Each method relaxed both states at those spins, and followed each along the line through the minima, with closed shells kept unpolarised. Lower electronic states were searched for at both minima's structures, and not at the other points. The points take a looser SCF tolerance than the default, which moved a test's energy by under 0.2 meV. Where the carrier leaves its orbital on the defect, the difference of the two curves is extended as a straight line. Levels have Kumagai and Oba's correction (Phys. Rev. B 89, 195205), and count from that method's own band edges. The ions beyond the cell are added, as a second vibration that a point charge displaces, to the relaxation energies, Huang–Rhys factors, light, barriers and cross-sections. Cross-sections follow Alkauskas, Yan and Van de Walle (Phys. Rev. B 90, 075202), on each method's anharmonic curves. All take HSE06's electron–phonon coupling with the bands within 26 meV of the edge, uncorrected for the cell's charge, and a point charge's Sommerfeld factor at HSE06's harmonic mean mass. That analysis is by our own code. There is no spin–orbit coupling, dispersion term, vibrational entropy or narrowing of the gap by vibrations.", "lab_check": {"result": "This kind missed most of the marks that were set before it was compared with measurements. Only its levels passed. The figures are HSE06's, mostly for Si, Ge and GaN, and no gate oxide or silicon nitride was checked.", "levels": "Passed in HSE06 and DD-r²SCAN, and missed in the other two. 55 of 57 were found, and missed by 0.13 eV on average (10% of the gap), and by up to 0.67. DD-r²SCAN's missed by 0.13, HISS's by 0.18 and r²SCAN's by 0.28. Differences within a host missed by 0.14 eV, which is 90% of their mean size, though those over 0.2 eV had the right sign in 93% of pairs. The only three in oxides (Ga₂O₃ and ZnO) were all about 0.4 eV too shallow (34 to 71% of their depth). HSE06's gaps of GaN and AlN are 8% too narrow, and the other hybrids' 5 to 16% too wide. Oxides' gaps may be further off.", "relaxation_energies": "Missed. 20 were too large by 0.17 eV on average (53% of the measured mean), as an offset and not a factor, and the other hybrids' were larger still. In GaN about 0.07 eV of that comes from how the measured ones are defined. Changes within a host were good to 28%, and those over 0.1 eV had the right sign in 96% of pairs. Ten phonon energies were 37% too low, largely as they leave out the ions beyond the cell.", "light": "Missed. All 16 energies were too low, by 0.45 eV on average (17%; DD-r²SCAN's missed by 12% and HISS's by 11%) and by up to 1.3 in ZnO, though changes over 0.2 eV within a host all had the right sign. Ten widths in GaN were within 11% on average, but their order was unreliable.", "cross_sections": "Missed badly. 30 of 44 got a value. The 16 that release under three times their relaxation energy were off by a median factor of 10, and by up to 10⁵. The other 14 were off by a median factor of about 6,000, and by up to 10¹⁰ or more, nearly all too low, as were all 7 at attractive centres.", "barriers": "Missed. The cross-sections' own had a value for only 11, which missed by 0.02 eV on average, or as much as their size. Of the 16 classical barriers on the curves, 8 were under 0.1 eV, and the rest were 0.12 to 2.3 eV. So a high barrier or a small cross-section here doesn't show that the real capture is slow."}, "known_error": "A random sample, of 69 levels of 25 defects, was repeated in HSE06 in a cell about twice as large, at one k-point. In gaps over 2 eV the levels moved by 0.3% of the gap on average, the relaxation energies by 1.5% of their mean and the barriers by 5% of theirs. In narrower gaps those were 1.3%, 7% and 27%, the last mostly in a few cases. Cross-sections typically moved under twofold, but at worst by over 10⁵ (in Ge). By the later, fuller set of those repeats, about one in nine distances between the minima, and one in seven Huang–Rhys factors, moved by 10% or more. Searching 26 crossings in all coordinates changed their barriers by about 20% of their mean, and lowered 5 by over 0.1 eV. In a small cell, VASP's HSE06 repeated 172 sums of the two relaxation energies to 0.3% of their mean in the wider gaps, and to 0.5% in the narrower. In one more it ended in another electronic state, and was 55% higher. A barrier that rests on an extended curve is rough. Searching 61 defects again, with three times the random moves, found a lower state at 7 of their 183 stable charges (4%).", "definitions": "Q is the mass-weighted distance along the straight line from the higher charge's minimum (x = 0) to the lower's (x = 1). A charge's relaxation energy is its energy at the other's structure above its own minimum. Its phonon energy is from the cell's curvature along Q about that minimum, and its Huang–Rhys factor counts the phonons in its relaxation. A barrier on the curves is the least classical energy at which the two states meet, with the carrier at its band's edge. Tunnelling or a crossing off the line can make a real activation energy far lower, and a repulsive centre's field adds to it. Marcus's is (released − λ)²/4λ, for the mean relaxation energy λ, where the two are within twofold. A capture is inverted if it releases more than the final charge's relaxation energy. Light's energies are vertical ones, between the level and that band's edge. They're given where they lie in the gap and both charges keep the carrier on the defect, and don't show that it glows. A width is at half height, for a Gaussian. It takes one vibration along the line for all those in the cell, and so is narrower than they would give wherever soft and stiff ones both take part. A cross-section is for direct capture by many phonons alone, into one final structure, and is the coefficient over √(3kT/m), with the density-of-states mass. It leaves out capture through excited or hydrogen-like states, other vibrations, Auger capture and light, so a real one can be far larger. The carrier is taken to be in its band, though many oxides trap holes by themselves. A host's atom between the sites, with an empty site beside it, has sometimes just swung aside by about 1 Å, with its bonds whole. A small v is a vacancy.", "notes_with_values_in_HSE06_unless_they_name_another_method": ["In this host HSE06 traps a hole with no defect, about 0.35 eV from its band's edge. So a defect binds one only by as much as its level is deeper than that.", "Some of these results are doubtful; see the notes after them."], "band_gap_eV": {"HSE06": 5.62, "DD-r²SCAN": 6.33, "HISS": 6.49, "r²SCAN": 4.47}, "level_above_valence_band_eV": {"HSE06": 1.73, "DD-r²SCAN": 1.86, "HISS": 2.25, "r²SCAN": 0.74}, "distance_between_the_minima_u½Å": {"HSE06": 5.0, "DD-r²SCAN": 5.0, "HISS": 6.81, "r²SCAN": 4.71}, "longest_move_of_an_atom_Å": {"HSE06": 0.52, "DD-r²SCAN": 0.54, "HISS": 0.99, "r²SCAN": 0.44}, "part_of_each_relaxation_energy_from_ions_beyond_the_cell_eV": 0.29, "states": [{"charge": -2, "net_spin_μB": 0, "structure_in_HSE06": "A 7-fold site of Zr is empty. Of the host's other atoms, these have drawn together: O–O from 2.53 to 1.47 Å and Zr–O from 3.23 to 2.47 Å.", "relaxation_energy_eV": {"HSE06": 2.36, "DD-r²SCAN": 2.44, "HISS": 3.15, "r²SCAN": 1.22}, "phonon_energy_meV": {"HSE06": 52, "DD-r²SCAN": 53, "HISS": 43, "r²SCAN": 49}, "Huang_Rhys_factor": {"HSE06": 43.0, "DD-r²SCAN": 44.0, "HISS": 70.0, "r²SCAN": 22.0}}, {"charge": -3, "net_spin_μB": 1, "structure_in_HSE06": "A 7-fold site of Zr is empty.", "relaxation_is_a_rough_one_from_an_extended_curve_in": "HSE06, DD-r²SCAN, HISS and r²SCAN", "relaxation_energy_eV": {"HSE06": 4.39, "DD-r²SCAN": 4.49, "HISS": 5.21, "r²SCAN": 3.83}, "phonon_energy_meV": {"HSE06": 29, "DD-r²SCAN": 30, "HISS": 29, "r²SCAN": 30}, "Huang_Rhys_factor": {"HSE06": 140.0, "DD-r²SCAN": 150.0, "HISS": 170.0, "r²SCAN": 120.0}}], "electron_capture": {"reaction": "v_Zr(-2) + e⁻ → v_Zr(-3)", "centre": "repulsive", "energy_released_eV": {"HSE06": 3.89, "DD-r²SCAN": 4.47, "HISS": 4.25, "r²SCAN": 3.72}, "barrier_rests_on_an_extended_curve_in": "HSE06, DD-r²SCAN, HISS and r²SCAN", "barrier_on_the_curves_eV": {"HSE06": 0.02, "DD-r²SCAN": 0.0, "HISS": 0.06, "r²SCAN": "0.0 to 0.4, by where the extension begins"}, "Marcus's_barrier_eV": {"HSE06": 0.02, "DD-r²SCAN": 0.07, "HISS": 0.0}, "no_cross_section": "No usable electron–phonon coupling was obtained."}, "hole_capture": {"reaction": "v_Zr(-3) + h⁺ → v_Zr(-2)", "centre": "attractive", "energy_released_eV": {"HSE06": 1.73, "DD-r²SCAN": 1.86, "HISS": 2.25, "r²SCAN": 0.74}, "Marcus's_barrier_eV": {"HSE06": 0.2, "DD-r²SCAN": 0.19, "HISS": 0.22}, "no_cross_section": "No usable electron–phonon coupling was obtained."}, "agreement_between_methods": {"the_level_lies": {"in the gap's lower half": "HSE06, DD-r²SCAN, HISS and r²SCAN"}, "the_lower_barrier_on_the_curves_is": {"the electron's": "HSE06, DD-r²SCAN and HISS"}, "the_electron's_capture_is": {"not inverted": "HSE06, DD-r²SCAN, HISS and r²SCAN"}, "the_hole's_capture_is": {"not inverted": "HSE06, DD-r²SCAN, HISS and r²SCAN"}, "range_of_λ_among_the_hybrids_as_percent_of_its_mean": 22}, "atoms_in_HSE06": {"orbital_that_takes_the_carrier": "By Löwdin's projections at x = 0.4 and one k-point, which can make like atoms differ, it has 50% on O7 (mostly p) and 37% on O8 (mostly p), and 7% on the half of the atoms that is furthest from the defect.", "bonds_and_near_distances_that_change_most_Å_from_-2_to_-3": ["O8–O7 1.469 → 2.205", "Zr1–O9 2.472 → 3.079", "O3–O7 5.065 → 4.565", "O4–O7 4.659 → 4.176", "O7–O1 4.078 → 3.701", "Zr2–O7 2.931 → 3.209", "O8–Hf2 2.426 → 2.165", "O8–Zr1 2.352 → 2.169", "Hf1–O2 2.990 → 3.150"], "columns": "atom | place at x = 0, in Å from the defect's middle | move to x = 1, in Å | moments at x = 0 and 1, in μB | Bader charges likewise", "nearest_atoms": ["O1 | 1.54 -1.04 1.31 | 0.00 -0.01 0.00 | 0.00 0.00 | -1.32 -1.32", "O2 | -1.74 1.20 -0.97 | -0.10 -0.07 0.08 | 0.00 0.01 | -1.30 -1.28", "O3 | -1.31 -1.47 1.37 | 0.00 0.00 0.00 | 0.00 0.00 | -1.33 -1.33", "O4 | -1.25 -1.53 -1.39 | 0.00 -0.01 0.00 | 0.00 0.00 | -1.35 -1.35", "O5 | 1.71 -1.14 -1.40 | 0.01 -0.01 0.01 | 0.00 0.00 | -1.33 -1.33", "O6 | -0.58 1.01 2.23 | 0.02 -0.03 0.03 | 0.00 0.00 | -1.31 -1.31", "O7 | 1.09 2.45 -0.76 | -0.26 -0.45 0.09 | 0.00 0.77 | -0.68 -0.83", "Hf1 | 0.21 2.68 -2.68 | 0.07 0.01 0.08 | 0.00 0.01 | 2.76 2.76", "Zr1 | 2.93 2.52 0.30 | -0.21 0.15 -0.23 | 0.00 0.00 | 2.71 2.72", "O8 | 1.56 3.79 -1.13 | 0.04 0.19 -0.12 | 0.00 0.16 | -0.81 -1.31", "O9 | 4.55 1.19 1.61 | 0.14 -0.16 0.17 | 0.00 0.00 | -1.41 -1.40", "Zr2 | 0.00 5.04 0.08 | 0.02 -0.01 -0.06 | 0.00 0.00 | 2.73 2.73", "Hf2 | 3.05 5.08 -2.54 | -0.07 -0.02 0.02 | 0.00 0.01 | 2.75 2.76"]}, "curves_in_HSE06": {"columns": "x | Q in u½Å | the cell's energy in eV above its own minimum, of v_Zr(-2) | of v_Zr(-3). Brackets mark a point that the curve leaves out, as one charge's electrons are changing their state there or before it, and a dash one that wasn't obtained.", "points": ["-0.44 | -2.19 | 2.663 | –", "-0.35 | -1.73 | 1.450 | –", "-0.25 | -1.23 | 0.634 | –", "-0.16 | -0.81 | 0.246 | (4.462)", "0.00 | 0.00 | 0.000 | (4.033)", "0.20 | 1.00 | 0.242 | 2.398", "0.40 | 2.00 | 0.767 | 1.179", "0.60 | 3.00 | 1.343 | 0.466", "0.80 | 4.00 | 1.788 | 0.106", "1.00 | 5.00 | 2.075 | 0.000", "1.23 | 6.13 | 2.317 | 0.121", "1.51 | 7.54 | (2.700) | 0.555", "1.83 | 9.15 | – | 1.545", "2.04 | 10.22 | – | 2.622"]}, "host_crystal": {"primitive_cell_Å": ["0.0000 5.0511 0.0000", "-0.0077 0.0000 5.0781", "5.2654 0.0000 -0.0080"], "supercell_matrix": [[-2, 1, -1], [1, -2, -1], [-1, -2, 1]], "nearest_image_Å": 12.5, "means_over_directions_in_r²SCAN": {"optical_permittivity": 4.88, "static_permittivity": 23.6, "mean_longitudinal_optical_phonon_meV": 83}, "masses_of_one_band_and_valley_in_HSE06": {"electron": {"density_of_states": 1.8, "harmonic_mean": 1.8}, "hole": {"density_of_states": 2.5, "harmonic_mean": 1.7}}}, "notes_on_the_results": {"notes_with_values_in_HSE06_unless_they_name_another_method": ["This v_Zr(-2) lies 0.37 eV above the lowest that was found at that charge, and so is metastable. The level between the two charges' lowest states is at 2.11 eV from the valence band's edge.", "At the other charge's structure v_Zr(-2) has a lower electronic state than the one whose values are given: by 0.94 eV in HSE06 (net spin 2 μB), 1.18 eV in DD-r²SCAN (net spin 2 μB), 1.51 eV in HISS (net spin 2 μB) and 0.56 eV in r²SCAN (net spin 2 μB).", "v_Zr(-3) is never the lowest charge (a negative U), by at least 0.16 eV: -2 and -4 are equal at 1.95 eV from the valence band's edge.", "In HISS an atom ended over 0.25 Å from its start, so the values are for another structure than HSE06's.", "In HISS an atom moves by over 0.6 Å, so one straight vibration describes the change only roughly."]}, "run_times": ["HSE06 relaxation and search for lower electronic states in our DFT code, 4 runs (143 atoms): 25 to 67 s each on one H200.", "HSE06 in our DFT code: both charges' relaxations, the points of both curves, and the searches for lower electronic states (143 atoms): 220 s on one H200.", "HSE06 relaxation of the perfect supercell, and band edges in the primitive cell, in our DFT code (144 atoms): 24 s on one H200.", "DD-r²SCAN in our DFT code: both charges' relaxations, the points of both curves, and the searches for lower electronic states (143 atoms): 280 s on one H200.", "DD-r²SCAN relaxation of the perfect supercell, and band edges in the primitive cell, in our DFT code (144 atoms): 24 s on one H200.", "HISS in our DFT code: both charges' relaxations, the points of both curves, and the searches for lower electronic states (143 atoms): 382 s on one H200.", "HISS relaxation of the perfect supercell, and band edges in the primitive cell, in our DFT code (144 atoms): 34 s on one H200.", "r²SCAN in our DFT code: both charges' relaxations, the points of both curves, and the searches for lower electronic states (143 atoms): 873 s on 32 vCPUs (Intel Xeon).", "r²SCAN relaxation of the perfect supercell, and band edges in the primitive cell, in our DFT code (144 atoms): 17 s on 32 vCPUs (AMD EPYC)."]}